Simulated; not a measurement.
{"formula": "CaCO3", "space_group": "R-3c", "property": "the elastic constants, and the bulk, shear and Young's moduli", "method": {"name": "small strains, starting from the crystal as relaxed in rev-vdW-DF2", "program": "VASP 6.6.1", "run_in": "rev-vdW-DF2", "as_run": ["VASP strained the relaxed crystal, in rev-vdW-DF2."], "by_quantity": ["bulk modulus: rev-vdW-DF2, Hill's mean"], "in_general": "The cell is strained slightly along each independent direction, its atoms are relaxed, and the elastic constants are read from the stresses, in the ground state's own method and magnetic order. The moduli are Hill's means for a dense polycrystal at 0 K. They say how a perfect crystal gives at first, and nothing of when it yields or breaks. Our DFT code, VASP or ABINIT gives the forces and stresses, and our own scripts fit the constants to them. Outside our DFT code they also relax the atoms, and they correct VASP's stress for its cutoff."}, "notes": ["VASP strained the relaxed crystal, in rev-vdW-DF2."], "caution": "Some of these results are doubtful; see the notes after them.", "values": {"bulk_modulus_in_GPa": 80, "shear_modulus_in_GPa": 33, "Young's_modulus_in_GPa": 87}, "structure": {"cell": {"a": 5.017, "c": 16.894}, "sites": [["Ca", "6b", 0, 0, 0], ["C", "6a", 0, 0, 0.25], ["O", "18e", 0.2582, 0, 0.25]], "relaxed_in": "rev-vdW-DF2", "starting_structure": "a measured one from the Crystallography Open Database"}, "notes_on_the_results": {"notes": ["Elastic constants in GPa (atoms relaxed under strains of about 1%, x along a and y in the plane of a and b): C₁₁ = 157, C₁₂ = 62.7, C₁₃ = 58.3, C₃₃ = 86.2, C₄₄ = 35.0, C₁₄ = 20.9.", "A polycrystal, by Hill's mean: bulk modulus 80.3 GPa, shear modulus 33.2 GPa, Young's modulus 87.5 GPa, Poisson's ratio 0.32. The crystal is so anisotropic that the mean is only a rough guide, since Reuss's and Voigt's bounds put the shear modulus between 28.2 and 38.1 GPa."]}, "run_times": {"this_calculation": ["The learned potential PET-OMat, finite-difference Hessian to precondition DFT's relaxation, 5 runs (10 atoms): 10 to 12 s each on 4 vCPUs (Intel Xeon), summing to 55 s.", "VASP, rev-vdW-DF2 relaxation in a fixed cell for the elastic constants, 5 runs (10 atoms, 196 k-points): from 83 s (2 steps) to 4.1 min (4 steps) on 16 vCPUs, summing to 14 min.", "Together these used 3.9 vCPU-hours."]}}